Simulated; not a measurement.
{"formula": "Ge2SeS", "space_group": "P2_1/m", "property": "spin–orbit splittings at the band edges", "method": {"name": "r²SCAN with spin–orbit coupling", "program": "dft", "known_error": "In our tests on 11 semiconductors with no atom heavier than tellurium, r²SCAN's split-off energies were typically 5% under the measured ones (in Carrier and Wei, arXiv:cond-mat/0403409), while its gaps are usually too narrow, and its spin splittings have had only one test against measurement (Sakano et al., arXiv:1205.3005)."}, "notes": ["The bands, and so the gap, were made self-consistent with spin–orbit coupling, with no atom moved.", "The crystal has an inversion, which with time reversal keeps every level twofold, so no band's spins are split.", "The remaining notes are on the crystal's structure and ground state.", "The gap in r²SCAN+rVV10 is typically 20 to 30% too narrow, by our tests."], "structure": {"cell": {"a": 4.499, "b": 3.708, "c": 10.725, "beta": 90.54}, "sites": [["Ge", "2e", 0.1103, 0.25, 0.3669], ["Ge", "2e", 0.3631, 0.25, 0.8847], ["Se", "2e", 0.5082, 0.25, 0.6536], ["S", "2e", 0.9856, 0.25, 0.1462]], "relaxed_in": "r²SCAN+rVV10", "starting_structure": "an ordered model of a disordered alloy, made by putting other elements into a structure from the Materials Project or the Crystallography Open Database and relaxing it with the learned potential PET-OMat"}, "values": {"r²SCAN_gap_without_the_coupling_eV": 1.23, "r²SCAN_gap_with_the_coupling_eV": 1.22, "valence_top_at": "Γ", "conduction_bottom_at": "Γ", "valence_spin_splitting_meV": 0, "valence_spin_splitting_coefficient_α_eV_Å": 0, "conduction_spin_splitting_meV": 0, "conduction_spin_splitting_coefficient_α_eV_Å": 0}, "measured": ["Measured on Ge2SeS (alloy, Pnma): band gap 1.38 eV (polarised absorption and photoreflectance)."], "ground_state": {"method": "r²SCAN+rVV10", "program": "dft", "energy_above_hull_meV_per_atom": 30, "magnetic_order": "none"}, "notes_on_the_results": {"notes": ["Without the coupling, neither edge is a threefold level that lies clear of the other bands, so no split-off energy is given."]}, "run_times": {"this_property": ["r²SCAN single point, 2 runs (8 atoms): 7 s (60 k-points) and 12 s (200 k-points) on 4 vCPUs (AMD EPYC).", "r²SCAN single point with band energies, 2 runs (8 atoms, 60 k-points): 6 s (bands at 24 k-points) and 16 s (bands at 110 k-points) on 4 vCPUs (AMD EPYC).", "r²SCAN+SOC single point with band energies (8 atoms, 60 k-points, with a search for the band edges over many further k-points): 7 s on 16 vCPUs (AMD EPYC).", "Together these used 4.6 vCPU-minutes."]}}